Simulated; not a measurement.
{"formula": "HfNb3Co8", "space_group": "R3m", "property": "relaxed structure and formation energy", "method": {"name": "r²SCAN", "program": "dft", "known_error": "On magnetic metals in our tests, it missed measured formation enthalpies by 0.08 eV per atom and volumes by 2% on average. Its competing phases and elements may have used any of our builds. Put on one zero, their energies agreed within 0.13 meV per atom in nine of ten, but about one magnetic run in fifty ended in another state."}, "notes": ["A learned potential took the relaxation's first steps, and DFT finished it. No distortion of lower symmetry was looked for, except any that an order of spins or orbitals brings, so the crystal may be unstable against one.", "The values with spin–orbit coupling rest on a further run, with no atom moved and the spins started along c. All the others leave it out.", "The hull is built from a list of measured and predicted phases of these elements, in the same method. Most of those were relaxed by a learned potential and then loosely by DFT, which in a few left the potential's cell as it was.", "In our tests the cohesive energies of 22 transition metals missed by 0.4 eV per atom on average, and a compound carries its elements' errors in proportion.", "The states at the Fermi level are averaged over about 0.1 eV.", "A label such as Nb1 counts that element's sites, in the structure's order.", "The formation energy is relative to hcp Hf, bcc Nb and ferromagnetic fcc Co (lower in r²SCAN than its usual form).", "Our list of phases has no other structure of this formula, so none was compared.", "r²SCAN puts the magnetic metals Cr, Fe and Co too low in energy beside many of their compounds, so one that has been made can seem unstable, most of all where that element is among its competing phases. In our tests, the formation energies of CoSb, Co₂P, Zr₂Co, HfCo₂, FeGe, FeSi and Cr₃Si lay about 0.1 to 0.2 eV per atom above measured ones, but those of Pt's alloys with Cr or Fe (CrPt₃, FePt, FePt₃ and Fe₃Pt) lay about as far below.", "r²SCAN can give a metal moments that are too large, or that the real one lacks, and can choose the wrong order."], "structure": {"cell": {"a": 4.812, "c": 23.603}, "sites": [["Hf", "3a", 0, 0, 0], ["Nb", "3a", 0, 0, 0.1267], ["Nb", "3a", 0, 0, 0.4977], ["Nb", "3a", 0, 0, 0.6181], ["Co", "3a", 0, 0, 0.3116], ["Co", "3a", 0, 0, 0.8111], ["Co", "9b", 0.167, 0.833, 0.8949], ["Co", "9b", 0.1668, 0.8332, 0.3944]], "relaxed_in": "r²SCAN", "before_relaxation": {"source": "a calculated one, made by putting other elements into a structure from the Materials Project or the Crystallography Open Database and relaxing it with the learned potential PET-OMat", "space_group": "R3m", "cell": {"a": 4.779, "c": 23.428}, "sites": [["Hf", "3a", 0, 0, 0], ["Nb", "3a", 0, 0, 0.127], ["Nb", "3a", 0, 0, 0.4971], ["Nb", "3a", 0, 0, 0.6203], ["Co", "3a", 0, 0, 0.3117], ["Co", "3a", 0, 0, 0.8116], ["Co", "9b", 0.1663, 0.8337, 0.8946], ["Co", "9b", 0.1668, 0.8332, 0.3951]]}}, "values": {"formation_energy_eV_per_atom": -0.107, "energy_above_hull_meV_per_atom": 42, "cohesive_energy_eV_per_atom": 5.4, "band_gap_eV": 0.0, "states_at_fermi_level_per_eV_per_atom": 0.7, "unenhanced_sommerfeld_coefficient_mJ_per_K2_per_mol_of_atoms": 1.66, "density_g_per_cm3": 9.78, "volume_Å3_per_atom": 13.15, "magnetic_order": "ferromagnetic", "kind_of_order_is_decided_in_this_method": true, "net_moment_μB_per_formula_unit": 11.67, "formation_energy_with_spin_orbit_eV_per_atom": -0.109, "band_gap_with_spin_orbit_eV": 0.0, "states_at_fermi_level_with_spin_orbit_per_eV_per_atom": 0.7, "dimensions_of_bonding": 3, "is_polar": true, "nearest_neighbours_Å": {"Co–Co": 2.4, "Nb–Co": 2.75, "Hf–Co": 2.8}, "neighbours": {"Hf": "12 Co (6 at 2.80, 3 at 2.82 and 3 at 2.84 Å) and 4 Nb (1 at 2.99 and 3 at 3.01 Å)", "Nb1": "12 Co (3 at 2.77, 3 at 2.81 and 6 at 2.86 Å), 3 Nb at 2.92 Å and 1 Hf at 2.99 Å", "Nb2": "12 Co (3 at 2.81, 3 at 2.82 and 6 at 2.84 Å) and 4 Nb (1 at 2.84 and 3 at 2.92 Å)", "Nb3": "12 Co (6 at 2.75, 3 at 2.85 and 3 at 2.94 Å), 1 Nb at 2.84 Å and 3 Hf at 3.01 Å", "Co1": "6 Co (3 at 2.40 and 3 at 2.41 Å), 3 Hf at 2.82 Å and 3 Nb at 2.85 Å [icosahedron]", "Co2": "6 Co (3 at 2.41 and 3 at 2.42 Å) and 6 Nb (3 at 2.81 and 3 at 2.82 Å) [icosahedron]", "Co3": "6 Co (2 at 2.40, 3 at 2.41 and 1 at 2.42 Å), 5 Nb (2 at 2.75, 1 at 2.77 and 2 at 2.84 Å) and 1 Hf at 2.84 Å [icosahedron]", "Co4": "6 Co (3 at 2.40 and 3 at 2.41 Å), 2 Hf at 2.80 Å and 4 Nb (1 at 2.81, 2 at 2.86 and 1 at 2.94 Å) [icosahedron]"}, "lowest_mixture_of_other_formulas": [{"formula": "NbCo", "space_group": "Pm-3m", "share_of_atoms": 0.5, "formation_energy_eV_per_atom": -0.127, "structure_is_from": "the Materials Project"}, {"formula": "Hf6Co23", "space_group": "Fm-3m", "share_of_atoms": 0.403, "formation_energy_eV_per_atom": -0.211, "structure_is_from": "the Materials Project"}, {"formula": "Co", "share_of_atoms": 0.097}], "energy_above_that_mixture_meV_per_atom": 42}, "run_times": {"relaxation_and_ground_state": ["The learned potential PET-OMat, first guess at the structure, which DFT may not use (12 atoms): 7 s on 4 vCPUs (AMD EPYC).", "r²SCAN single point, 11 runs (12 atoms): from 12 s (64 k-points, spin-polarised) to 51 s (256 k-points, spin-polarised, light settings) on 4 vCPUs (AMD EPYC), summing to 5.3 min.", "r²SCAN single point, 17 runs (spin-polarised): from 22 s to 1.7 min (both of those: 24 atoms, 128 k-points, light settings) on 16 vCPUs, summing to 12 min.", "r²SCAN relaxation, 7 runs (spin-polarised): from 29 s (12 atoms, 256 k-points, 6 steps) to 56 s (12 atoms, 256 k-points, 7 steps) on 16 vCPUs (AMD EPYC), summing to 5.0 min.", "r²SCAN single point, with its SCF unconverged (12 atoms, 256 k-points, spin-polarised, light settings): 5.1 min on 4 vCPUs (AMD EPYC).", "r²SCAN single point (12 atoms, 256 k-points, spin-polarised, light settings): 1.8 min on 16 vCPUs (AMD EPYC).", "r²SCAN single point with band energies (12 atoms, 784 k-points, bands at 154 k-points, spin-polarised): 52 s on 16 vCPUs (AMD EPYC).", "r²SCAN single point with density of states (12 atoms, 108 k-points, 864-point k-mesh for the density of states, spin-polarised): 24 s on 16 vCPUs (AMD EPYC).", "r²SCAN+SOC single point with density of states (12 atoms, 108 k-points, 864-point k-mesh for the density of states): 61 s on 16 vCPUs (AMD EPYC).", "Together these used 6.3 vCPU-hours."]}}